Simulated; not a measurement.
{"formula": "Sb2Te3", "space_group": "R-3m", "property": "a calculation that gave no result", "of": {"calculation": "a search for hops corrected by DFT", "settings": {"ion": "Sb", "by": "interstitial", "directions": 1}}, "method": {"name": "a search for hops corrected by DFT, for the crystal as relaxed in r²SCAN+rVV10", "program": "UPET 0.3.1, and the DFT code"}, "notes": ["The remaining notes are on the crystal's structure and ground state.", "The ground state's two gaps alone don't show whether spin–orbit coupling has inverted the bands.", "Without spin–orbit coupling, a narrow gap in r²SCAN+rVV10 of a compound of Sb, Te, Hg or Tl can be too wide as well as too narrow.", "With spin–orbit coupling a gap in r²SCAN+rVV10 is usually too narrow, unless the bands are inverted, so it needn't be nearer the real one than the gap without."], "caution": "The crystal's structure or ground state is in some doubt; see the notes after the results.", "structure": {"cell": {"a": 4.284, "c": 31}, "sites": [["Sb", "6c", 0, 0, 0.3971], ["Te", "3a", 0, 0, 0], ["Te", "6c", 0, 0, 0.2148]], "relaxed_in": "r²SCAN+rVV10", "starting_structure": "a measured one from the Crystallography Open Database"}, "ground_state": {"method": "r²SCAN+rVV10", "program": "dft", "energy_above_hull_meV_per_atom": 0, "magnetic_order": "none"}, "notes_on_the_results": {"notes": ["No barrier is given for interstitial Sb, since DFT didn't settle the saddle in 10 steps from the learned potential's structure. The search ran in the learned potential PET-MAD, in a supercell of 80 atoms that repeats every 14.3 Å, with the crystal's lattice held. The interstitial is made by adding Sb³⁺, against a uniform background charge. The crystal's gap is too narrow to tell whether the interstitial keeps that charge, or passes some of it to the bands. As the potential relaxes it in this supercell, without DFT, the interstitial can rest in several forms. Form A is at (0.33, 0.67, 0.17), with 6 Te at 3.02 Å and 2 Sb at 3.46 Å. Form B, which is 0.39 eV higher, is at (0.50, 0.01, 0.46), with 1 Te at 2.69 Å and 2 Sb at 2.92 Å (1 atom of Te has moved 1.5 Å). Form C, which is 0.69 eV higher, is at (0.00, 0.00, 0.15), with 4 Te at 2.71 to 2.87 Å and 3 Sb at 3.73 Å. Energies are counted from the interstitial's lowest form, and the potential's values, in the same supercell, are in brackets. Those, and the lengths of the hops, come from structures that the potential relaxed and DFT didn't. The interstitial's hop calculated in r²SCAN+rVV10 is one from form A to form B, of 2.50 Å, with its saddle at 1.04 eV (0.71). DFT's steps broke off before they had settled the saddle at 1.04 eV, so that energy is only the last step's, and is no result. The potential's own energies, on structures that it relaxed and DFT didn't, give 0.71 eV in this supercell. Taken as they stand, DFT's give a path in the ab plane at 1.04 eV. That figure comes from a run that broke down, so it is no result. In the supercell the potential has 0.71 eV for the saddle that limits its own easiest path, and on the same structures, with no atom moved, a second potential, PET-OMat, has 0.55 eV.", "The remaining notes are on the crystal's structure and ground state.", "Learned potentials relaxed some other structures of this formula and put them higher, and DFT didn't calculate them, so one may still be lower."]}, "run_times": {"this_calculation": ["The learned potential PET-MAD, relaxations and nudged elastic bands for an interstitial's hops (81 atoms, at least 4 paths, minima and saddles relaxed again with 321 atoms): 17 min on 16 vCPUs (AMD EPYC).", "The learned potential PET-MAD, finite-difference Hessian to precondition DFT's steps, 2 runs (81 atoms): 1.9 to 2.2 min each on 4 vCPUs (AMD EPYC).", "r²SCAN+rVV10 single point, 13 runs (81 atoms, 4 k-points, charged cell): 82 s to 7.2 min each on 16 vCPUs, summing to 44 min.", "Together these used 16 vCPU-hours."]}}